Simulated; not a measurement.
{"formula": "MgVTeO6", "space_group": "P-31c", "property": "orbital make-up of the electronic states", "method": {"name": "r²SCAN, with Löwdin's projections of the states", "program": "our DFT code", "known_error": "In our tests on 61 crystals, our DFT code and VASP agreed within 0.05 eV on a centre and 1 point on a share nine times in ten, but another choice of orbitals often changes a share by 10 to 60% of itself, and typically moves a centre by 0.1 eV, or by 0.3 for an early metal's d and 0.7 for a metal's p."}, "notes": ["Our DFT code projects the states on free atoms' orbitals, made orthogonal by Löwdin's method, and our own script averages over energy, so counts and shares are approximate.", "A shell's centre is the mean energy of the middle 80% of its filled states, over all its element's atoms, and its marks are the means around their 10% and 90% points. Its count includes its share of the bonds, so a formally empty shell has one too.", "What a shell has below the lowest energy that is counted, as in the 2s bands of N, O and F, is left out, so its count can be short.", "Energies are from the valence-band top, and states are counted down to −12 eV, or −17 for Te 5s. A shell may have gaps between its marks, so its centre is a mean and needn't be a level. Weight in a distant band can pull a mark far out, and the centre too.", "The shares of the highest filled and the lowest empty state are means over any states that are degenerate with them. Those within 0.3 eV can differ, since a flatter band nearby can outweigh that state.", "The rest of the states lies in shells that aren't named, such as most elements' outer s, or in no orbital, as between the atoms. Most metals' empty p shells aren't projected on, so their neighbours' counts and shares take in part of that weight.", "These states are calculated without spin–orbit coupling, which would split Te 5p.", "The remaining notes are on the crystal's structure and ground state.", "r²SCAN can choose the wrong magnetic order, or give one to a crystal that really has none."], "caution": "The crystal's structure or ground state is in some doubt; see the notes after the results.", "structure": {"cell": {"a": 5.038, "c": 9.031}, "sites": [["Mg", "2b", 0, 0, 0], ["V", "2c", "1/3", "2/3", 0.25], ["Te", "2d", "2/3", "1/3", 0.25], ["O", "12i", 0.0006, 0.3556, 0.6347]], "relaxed_in": "r²SCAN", "starting_structure": "a calculated one from the Alexandria database"}, "values": {"filled_shells": {"V 3d": {"electrons_per_atom": 2.9, "centre_eV": -3.65, "lower_mark_eV": -6.9, "upper_mark_eV": -0.1}, "Te 5s": {"electrons_per_atom": 0.7, "centre_eV": -10.77, "lower_mark_eV": -11.0, "upper_mark_eV": -7.8}, "Te 5p": {"electrons_per_atom": 1.2, "centre_eV": -6.95, "lower_mark_eV": -7.5, "upper_mark_eV": -5.1}, "O 2p": {"electrons_per_atom": 5.0, "centre_eV": -4.07, "lower_mark_eV": -7.0, "upper_mark_eV": -2.2}}, "shares_within_0.3_eV_of_the_valence_band_top_percent": {"V 3d": 71, "O 2p": 23, "Te 5s": 2, "Te 5p": 1, "the rest": 2}, "shares_within_0.3_eV_of_the_conduction_band_bottom_percent": {"V 3d": 74, "O 2p": 20, "Te 5s": 2, "Te 5p": 1, "the rest": 2}, "shares_of_the_highest_filled_state_percent": {"V 3d": 64, "O 2p": 32, "Te 5s": 2, "the rest": 2}, "shares_of_the_lowest_empty_state_percent": {"V 3d": 76, "O 2p": 15, "Te 5s": 4, "Te 5p": 1, "the rest": 3}, "other_spins_edge_below_the_valence_band_top_eV": 1.51, "other_spins_edge_above_the_conduction_band_bottom_eV": 0.41, "top_and_bottom_have_opposite_spins": false}, "ground_state": {"method": "r²SCAN", "program": "our DFT code", "energy_above_hull_meV_per_atom": 81, "magnetic_order": "ferromagnetic", "kind_of_order_is_decided_in_this_method": false}, "notes_on_the_results": {"notes": ["The remaining notes are on the crystal's structure and ground state.", "The magnetic order is undecided, since the lowest states are too close to rank with confidence.", "The gap depends on the order: in r²SCAN and on the same k-points, another state, with opposed spins and no net moment, has a gap that is 0.05 eV wider.", "A distortion to a lower symmetry strains the crystal by up to 2.0% and shifts atoms by up to 0.05 Å, which is averaged out in the structure that is given.", "Without a U, the gap in r²SCAN of a compound with moments on an open d shell can be several times too narrow."]}, "run_times": {"this_property": ["Our DFT code, r²SCAN single point with density of states (18 atoms, 196 k-points, 1,014-point k-mesh for the density of states, spin-polarised): 69 s on 16 vCPUs (AMD EPYC)."]}}